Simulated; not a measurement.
{"formula": "Si3As4", "space_group": "P-43m", "property": "Seebeck coefficient against doping and temperature", "of": {"carriers": "holes"}, "method": {"name": "Boltzmann equation at a constant relaxation time, on HSE06's bands with spin–orbit coupling, as our own script fitted them to its levels and r²SCAN's", "program": "The DFT code and BoltzTraP2 26.3.1", "known_error": "In our tests on 16 doped crystals with gaps under 1 eV in r²SCAN, it missed 66 measured coefficients by 20 μV/K in the median, and nine in ten by under 70."}, "notes": ["BoltzTraP2 interpolated the bands from 373 k-points that symmetry leaves distinct, and misses further points near the edges by about 1 meV.", "Each mass is that of one parabolic band with as many holes and the same conductivity or Seebeck coefficient. Those are of the holes alone, and count the undoped crystal's own among them.", "While one sign of carrier conducts, the coefficient depends on how the relaxation time changes with energy, and not on its length. The second set of values has scattering in proportion to the density of states, which in doped crystals missed measurements by more, nearly always falling short, and sometimes had the wrong sign.", "Doping only moves the Fermi level in the static crystal's bands, which is crude at 10²¹ per cm³. Phonon drag and polarons are left out, and whether the crystal can be so doped or so heated isn't calculated."], "caution": "Some of these results are doubtful; see the notes after them.", "values": {"net_doping_per_cm3": [1e+18, 1e+19, 1e+20, 1e+21], "seebeck_coefficient_microvolt_per_K": {"300 K": [628, 430, 235, 68], "600 K": [704, 507, 310, 130], "900 K": [407, 551, 361, 175]}, "seebeck_coefficient_with_scattering_by_density_of_states_microvolt_per_K": {"300 K": [590, 394, 209, 44], "600 K": [666, 472, 276, 88], "900 K": [-185, 473, 316, 126]}, "conductivity_over_relaxation_time_1e18_per_ohm_m_s": {"300 K": [0.062, 0.62, 6.0, 54], "600 K": [0.056, 0.56, 5.6, 52], "900 K": [0.087, 0.53, 5.2, 50]}, "undoped_seebeck_coefficient_microvolt_per_K": {"600 K": -46, "900 K": -21}, "undoped_seebeck_coefficient_with_scattering_by_density_of_states_microvolt_per_K": {"600 K": -656, "900 K": -442}, "undoped_conductivity_over_relaxation_time_1e18_per_ohm_m_s": {"600 K": 0.0021, "900 K": 0.074}, "undoped_carriers_of_each_sign_per_cm3": {"600 K": 1.6e+16, "900 K": 6.1e+17}, "fermi_level_below_the_valence_band_top_eV": {"300 K": [-0.13, -0.07, 0.0, 0.12], "600 K": [-0.3, -0.18, -0.06, 0.11], "900 K": [-0.48, -0.32, -0.14, 0.08]}, "conductivity_mass_in_electron_masses": {"300 K": [0.46, 0.46, 0.47, 0.52], "600 K": [0.5, 0.5, 0.51, 0.54], "900 K": [0.54, 0.54, 0.54, 0.57]}, "seebeck_mass_in_electron_masses": {"300 K": [2.8, 2.8, 2.8, 2.3], "600 K": [2.6, 2.6, 2.6, 2.5], "900 K": [2.6, 2.6, 2.6, 2.6]}, "highest_power_factor_over_relaxation_time_1e10_W_per_m_K2_s": {"300 K": 38, "600 K": 88, "900 K": 150}, "doping_at_that_power_factor_per_cm3": {"300 K": 2e+20, "600 K": 8e+20, "900 K": 1e+21}, "seebeck_coefficient_at_that_power_factor_microvolt_per_K": {"300 K": 163, "600 K": 145, "900 K": 175}, "gap_of_these_bands_eV": 0.92}, "structure": {"cell": {"a": 5.328}, "sites": [["Si", "3c", 0, 0.5, 0.5], ["As", "4e", 0.224, 0.224, 0.224]], "relaxed_in": "r²SCAN", "starting_structure": "a calculated one from the Materials Project"}, "ground_state": {"method": "r²SCAN", "program": "dft", "energy_above_hull_meV_per_atom": 68, "magnetic_order": "none"}, "notes_on_the_results": {"notes": ["The bands are r²SCAN's, corrected by a fit to HSE06's own levels at 53 k-points. Near the edges the fit misses a point that is left out of it by about 1 meV, on average.", "The bands have a gap of 0.92 eV, against a gap of 0.67 eV in r²SCAN with spin–orbit coupling.", "Within 0.3 eV of their top, the valence bands have maxima at a point near k = (0.17, 0.17, 0) (12 valleys), at Γ (one valley, 0.04 eV lower), at R (one valley, shared by 2 bands, 0.13 eV lower), at Γ (one valley, 0.25 eV lower) and further off at other points. Here k is in the reciprocal axes of the conventional cell. Valleys with a barrier of under 15 meV between them count as one.", "The undoped crystal's own electrons and holes change the coefficient by 10 μV/K or more up to 10¹⁸ per cm³ at 900 K, and the second set's often at heavier doping and lower temperature too. Those values hang on the gap, and on giving electrons and holes the same relaxation time.", "The undoped values hang on the gap, and the coefficient above all on the assumption that electrons and holes have the same relaxation time. At 600 K they hold only for a perfect crystal, since a real one's defects can outnumber so few carriers. At 300 K the gap is too wide for the sums to give them.", "The highest power factor is sought among the dopings of 10¹⁷ to 10²¹ per cm³ that give the coefficient the carriers' own sign, and leave the Fermi level within 0.5 eV of the gap. At 900 K it is still rising at one of those limits.", "The remaining notes are on the crystal's structure and ground state.", "At its size, the gap in r²SCAN is typically 20 to 40% too narrow, by our tests, and can be under half the real one."]}, "run_times": {"this_property": ["r²SCAN+SOC single point with band energies, 3 runs (7 atoms, 128 k-points): from 14 s (bands at 6 k-points) to 33 s (bands at 13 k-points) on 4 vCPUs (Intel Xeon), summing to 77 s.", "r²SCAN+SOC single point with band energies, 3 runs (7 atoms, 128 k-points): from 11 s (bands at 115 k-points) to 30 s (bands at 83 k-points) on 16 vCPUs, summing to 68 s.", "Gaussian-process model of a hybrid's correction to the bands, 3 runs: 1 to 2 s each on 4 vCPUs (AMD EPYC), summing to 4 s.", "HSE06+SOC single point with band energies, 2 runs (7 atoms, 32 k-points, light settings): 61 s (bands at 27 k-points) and 2.3 min (bands at 20 k-points) on 16 vCPUs.", "BoltzTraP2, band interpolation and Boltzmann transport (7 atoms, 16 bands, 373 irreducible k-points): 7 s on 4 vCPUs (AMD EPYC).", "BoltzTraP2, band interpolation and search for valleys (7 atoms, 16 bands, 373 irreducible k-points): 7 s on 4 vCPUs (AMD EPYC).", "Together these used 78 vCPU-minutes."]}}